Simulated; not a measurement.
{"formula": "Zr3Pt3Zn2Al", "space_group": "Amm2", "property": "plasma frequency and Fermi velocity", "method": {"name": "r²SCAN", "program": "The DFT code and BoltzTraP2 26.3.1", "known_error": "In our tests on 28 metals, its plasma frequencies missed the measured ones by 13% in the median and were mostly too high, most of all in the magnets Fe and FeSn, at 1.7 and 2.6 times the measured."}, "notes": ["BoltzTraP2 interpolated the bands from 228 irreducible k-points. The sums over the Fermi surface are at 300 K, without spin–orbit coupling. The plasma frequency is Drude's, unscreened. All electrons are taken to have one mean free path λ, which isn't calculated. Correlations that make electrons heavier are left out."], "structure": {"cell": {"a": 3.559, "b": 12.473, "c": 7.094}, "sites": [["Zr", "2a", 0, 0, 0], ["Zr", "4d", 0, 0.2033, 0.4111], ["Pt", "2a", 0, 0, 0.6004], ["Pt", "4e", 0.5, 0.163, 0.1138], ["Zn", "4e", 0.5, 0.1336, 0.739], ["Al", "2b", 0.5, 0, 0.3521]], "relaxed_in": "r²SCAN", "starting_structure": "a calculated one from the Open Quantum Materials Database"}, "values": {"plasma_frequency_eV": 3.53, "rms_fermi_velocity_1e5_m_per_s": 4.0, "resistivity_times_mean_free_path_1e-16_ohm_m2": 17.4, "lowest_plasma_frequency_eV": 2.07, "highest_plasma_frequency_eV": 5.22, "resistivity_times_mean_free_path_along_best_axis_1e-16_ohm_m2": 8.97, "resistivity_times_mean_free_path_along_worst_axis_1e-16_ohm_m2": 38.4}, "ground_state": {"method": "r²SCAN", "program": "dft", "energy_above_hull_meV_per_atom": 3, "magnetic_order": "none"}, "notes_on_the_results": {"notes": ["The plasma frequency is 5.22 eV along a, 2.43 along b and 2.07 along c, with a root mean square of 3.53. On their own k-mesh, these sums have 0.52 states per eV and atom at the Fermi level.", "The resistivity times λ is 8.97 × 10⁻¹⁶ Ω m² along a, 28.6 along b and 38.4 along c, with a harmonic mean of 17.4."]}, "run_times": {"this_property": ["r²SCAN single point with band energies (9 atoms, 288 k-points, bands at 92 k-points): 33 s on 4 vCPUs (AMD EPYC).", "r²SCAN single point with band energies, 2 runs (9 atoms, 288 k-points): 12 s (bands at 228 k-points) and 23 s (bands at 320 k-points) on 16 vCPUs (AMD EPYC).", "BoltzTraP2, band interpolation and Boltzmann transport, 2 runs (9 atoms, 6 bands): 3 s (92 irreducible k-points) and 4 s (228 irreducible k-points) on 4 vCPUs (AMD EPYC).", "Together these used 12 vCPU-minutes."]}}